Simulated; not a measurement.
{"formula": "BaTa2O6", "space_group": "P-31m", "property": "pair of antisites", "of": {"defect": "Ba and Ta on each other's sites", "ends_as": "another defect, in which an exchanged atom lies far from the site that it was given", "charge": 0}, "method": {"name": "r²SCAN supercell, relaxed in a fixed cell", "program": "dft", "known_error": "It wasn't checked against measurement; in our tests larger cells changed it by up to 0.52 eV, and may change it by more where the two atoms aren't neighbours or leave their sites."}, "notes": ["Two nearby atoms of unlike elements, from among Ba and Ta, were exchanged in a supercell of 72 atoms that repeats every 10.7 Å, and all atoms were relaxed in the fixed cell.", "Only the neutral defect was calculated, though in a crystal with a gap a charged one may cost less.", "The values leave out spin–orbit coupling.", "The remaining notes are on the crystal's structure and ground state.", "In a wide-gap oxide of Ti, V, Nb, Ta, Mo or W, the gap in r²SCAN is typically 0 to 15% below the measured edge of absorption, by our tests."], "caution": "Some of these results are doubtful; see the notes after them.", "values": {"energy_to_exchange_two_nearby_atoms_eV": 5.97}, "structure": {"cell": {"a": 5.351, "c": 5.679}, "sites": [["Ba", "1a", 0, 0, 0], ["Ta", "2d", "1/3", "2/3", 0.5], ["O", "6k", 0.3953, 0, 0.303]], "relaxed_in": "r²SCAN", "starting_structure": "a calculated one from the Alexandria database"}, "ground_state": {"method": "r²SCAN", "program": "dft", "energy_above_hull_meV_per_atom": 17, "magnetic_order": "none"}, "notes_on_the_results": {"notes": ["The pair is Ba–Ta (4.20 Å), whose exchange takes 5.97 eV.", "The exchanged Ta ends 1.3 Å and the exchanged Ba ends 1.4 Å from the site that it was given, so the energy is that of what the swap turns into, and not of a plain pair of antisites. The distances that shorten by 0.4 Å or more, to under 3.6 Å, are 1 O–Ta from 2.73 to 1.74 Å, 3 O–Ta from 2.73 to 1.96 Å, 1 O–Ta from 3.67 to 2.30 Å, 2 Ta–Ta from 4.20 to 3.33 Å, 1 Ba–O from 3.67 to 2.97 Å, 2 Ba–O from 3.67 to 3.14 Å and 18 more, which may include new bonds. In all, 2 Ta, 1 Ba and 3 O move by 0.6 to 2.3 Å.", "The crystal's gap in r²SCAN is 4.86 eV, and the swap leaves 2.0 electrons in it, about 0.3 eV above the valence band, and 2.0 empty states in it, about 4.6 eV above the valence band. Further empty levels lie down to about 0.2 eV under the conduction band, and further filled levels lie up to about 0.2 eV above the valence band.", "One Ba lies 6.8 Å away, about as far as the supercell reaches, yet its bond to one O, which is 6.1 Å from the defect, goes from 2.73 to 2.84 Å. So the distortion may be that of the defect and its copies together, and a lone one's may differ. A learned potential (PET-OMat) gave DFT its first guess. It also pushed the atoms around this pair to look for other minima, and the lowest that it reached in that way led DFT to a higher form. Also relaxed: the same pair from a pushed guess, 0.23 eV higher.", "The remaining notes are on the crystal's structure and ground state.", "The crystal lies 17 meV per atom above another structure of this formula, one built by analogy with a form of BaNb₂O₆, in space group Pbam."]}, "run_times": {"this_property": ["The learned potential PET-OMat, relaxations of a supercell with an antisite pair (72 atoms, 1 defect position): 1.8 min on 16 vCPUs (AMD EPYC).", "r²SCAN relaxation in a fixed cell, 3 runs (72 atoms, 2×2×2 k-mesh): from 27 s (7 steps) to 55 s (10 steps) on 16 vCPUs (AMD EPYC), summing to 2.1 min.", "r²SCAN single point, 5 runs (72 atoms): from 32 s (2×2×2 k-mesh, spin-polarised) to 58 s (3×3×3 k-mesh) on 16 vCPUs (AMD EPYC), summing to 3.3 min.", "r²SCAN single point (9 atoms, 6×6×6 k-mesh): 4 s on 4 vCPUs (AMD EPYC).", "Together these used 1.9 vCPU-hours.", "Its runs, timed or not, include those on the perfect crystal."]}}